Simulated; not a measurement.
{"formula": "Ti2WRh9", "space_group": "P4/mmm", "property": "electric field gradients and quadrupole couplings", "method": {"name": "r²SCAN", "program": "dft", "known_error": "In our tests on 74 crystals, 83 quadrupole couplings of various elements lay typically 10% from the measured ones, and within 25% four times in five, though small ones can be far off."}, "notes": ["The gradients are for atoms at rest. Vzz is the tensor's principal value of largest size. A coupling is the size of eQVzz/h, for the isotope's tabulated quadrupole moment Q (Stone, IAEA, INDC(NDS)-0833, 2021). A site's number counts its element's sites in the structure's order.", "Spin–orbit coupling is left out, which can move the gradients at and beside W. In our tests it moved some heavy elements' by next to nothing, and Bi's in Bi₂Se₃ by over half.", "We haven't compared a gradient at W with measurement, so the known error doesn't cover it."], "caution": "Some of these results are doubtful; see the notes after them.", "structure": {"cell": {"a": 3.825, "c": 11.475}, "sites": [["Ti", "2g", 0, 0, 0.3377], ["W", "1a", 0, 0, 0], ["Rh", "1c", 0.5, 0.5, 0], ["Rh", "2e", 0, 0.5, 0.5], ["Rh", "2h", 0.5, 0.5, 0.3323], ["Rh", "4i", 0, 0.5, 0.1638]], "relaxed_in": "r²SCAN", "starting_structure": "a calculated one from the Alexandria database"}, "values": {"sites": {"Ti": {"Vzz_1e21_V_per_m2": 0.29, "asymmetry": 0.0, "Vzz_axis": "along c", "isotope": "49Ti", "quadrupole_coupling_size_MHz": 1.74, "highest_NQR_line_MHz": 0.373}, "W": {"Vzz_1e21_V_per_m2": -1.82, "asymmetry": 0.0}, "Rh1": {"Vzz_1e21_V_per_m2": -2.25, "asymmetry": 0.0}, "Rh2": {"Vzz_1e21_V_per_m2": -3.97, "asymmetry": 0.01}, "Rh3": {"Vzz_1e21_V_per_m2": -3.26, "asymmetry": 0.0}, "Rh4": {"Vzz_1e21_V_per_m2": -2.52, "asymmetry": 0.1}}}, "ground_state": {"method": "r²SCAN", "program": "dft", "energy_above_hull_meV_per_atom": 0, "magnetic_order": "none"}, "notes_on_the_results": {"notes": ["At W, Rh1, Rh2, Rh3 and Rh4, a coarser mesh of k-points may change the gradient by up to a quarter, or by 0.04 × 10²¹ V/m² where it is small."]}, "run_times": {"this_property": ["r²SCAN single point with electric field gradients (12 atoms, 1,152 k-points): 18 s on 16 vCPUs (Intel Xeon).", "r²SCAN single point with electric field gradients (12 atoms, 486 k-points): 38 s on 4 vCPUs (Intel Xeon).", "Together these used 7.3 vCPU-minutes."]}}